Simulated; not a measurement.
{"formula": "ZnMnFe4O8", "space_group": "F-43m", "property": "lattice thermal conductivity", "of": {"temperature_K": 300}, "method": {"name": "the phonons' Boltzmann equation with three-phonon, four-phonon and isotope scattering but none by spins, and wave-like tunnelling between branches, on forces from r²SCAN+U", "program": "The DFT code, phono3py 4.13 and FourPhonon 1.3, with our own scripts for the force constants", "known_error": "In our test of r²SCAN near 300 K on 44 crystals that are bonded in three dimensions, it lay typically 13% above single crystals' measured values and 50% above polycrystals', and one in ten was off by a factor of 2. None of those was a metal or a magnet, or held hydrogen."}, "notes": ["The conductivity is a mean over directions, for the perfect lattice as it is at 0 K, whether or not that survives to this temperature.", "The force constants were fitted to the forces in 56 randomly displaced supercells, with Born charges found by perturbation theory with PBEsol+U, on the crystal as relaxed in that, with a U of 3.5 eV on Fe and 3.9 eV on Mn.", "The forces are those of the ferrimagnetic state that was calculated, at 0 K. Heat that the spins carry is left out, and so is their scattering of phonons. That scattering would lower the lattice's part, above all where the spins are disordered. In our test at 300 K, MnF₂, MnO and MnTe, and NiO and Fe₂O₃ with a U, came out at 0.7 to 1.4 times their measured conductivities, but Cr₂O₃ at 3.4 times.", "The strongest bonds set the cubic forces' share, which says little of a loosely held atom.", "The carriers' medians are weighted by the heat that each mode carries, and that of the free path needn't be the product of the other two. These medians follow whichever modes still carry the heat, so more scattering can raise them.", "Branches are counted from the lowest at each wavevector.", "The phonons' mesh has 729 wavevectors, and a listed mode's share of the heat is that of all its equivalent wavevectors together. The modes nearest Γ also stand for the longer waves that the mesh misses, so their shares, and those of the lowest frequencies, depend on the mesh.", "Tunnelling between branches is in the conductivity, and is left out of the shares of the heat and of the medians.", "The crystal is taken as perfectly ordered, and any mixing of its elements on one kind of site, as in a solid solution, would usually lower the conductivity, and greatly if their masses differ widely.", "An element's sites are numbered in the order in which the structure lists them.", "The heat capacity and the diffusivity too are the vibrations' alone.", "Wavevectors q are in the reciprocal axes of the conventional cell.", "The remaining notes are on the crystal's structure and ground state.", "In our tests on oxides, the gap in r²SCAN with a U missed measured ones by 0.5 eV on average, and was about as often too wide as too narrow.", "r²SCAN+U can choose the wrong magnetic order, or give one to a crystal that really has none."], "structure": {"cell": {"a": 8.492}, "sites": [["Zn", "4a", 0, 0, 0], ["Mn", "4c", 0.25, 0.25, 0.25], ["Fe", "16e", 0.6247, 0.6247, 0.6247], ["O", "16e", 0.3862, 0.3862, 0.3862], ["O", "16e", 0.8652, 0.8652, 0.8652]], "relaxed_in": "r²SCAN+U (U = 1.7 eV on Mn and 2.5 eV on Fe)", "starting_structure": "a calculated one from the Materials Project"}, "values": {"conductivity_W_per_m_K": 18, "isotopically_pure_conductivity_W_per_m_K": 18, "conductivity_in_100_nm_grains_W_per_m_K": 7.9, "frequency_below_which_heat_is_carried_in_100_nm_grains_cm-1": {"50%": 94, "90%": 241}, "percent_of_heat_by_the_lowest_three_branches_in_100_nm_grains": 75, "lattice_thermal_diffusivity_mm2_per_s": 6.1, "isochoric_heat_capacity_MJ_per_m3_K": 2.96, "heat_carriers": {"median_free_path_nm": 140, "median_speed_km_per_s": 3.5, "median_lifetime_ps": 34, "percent_of_heat_capacity_that_carries_half_the_heat": 0.52}, "frequency_below_which_heat_is_carried_cm-1": {"50%": 59, "90%": 140}, "percent_of_heat_by_frequency_cm-1": {"0 to 50": 18, "50 to 75": 41, "75 to 100": 17, "100 to 125": 12, "125 to 150": 3, "150 to 175": 1, "175 to 200": 1, "200 to 225": 2, "225 to 250": 2, "over 250": 4}, "percent_of_heat_by_branch": {"1": 26, "2": 34, "3": 29, "4": 1, "5": 1, "6": 1, "7 to 42": 9}, "modes_that_carry_the_most_heat": [{"branch": 3, "at": "q = (1/9, 1/9, 1/9)", "equivalent_wavevectors": 8, "frequency_cm-1": 57, "speed_km_per_s": 7.4, "lifetime_ps": 81, "percent_of_heat": 13.6}, {"branch": 3, "at": "q = (1/3, 1/9, 1/9)", "equivalent_wavevectors": 24, "frequency_cm-1": 102, "speed_km_per_s": 6.5, "lifetime_ps": 18, "percent_of_heat": 4.7}, {"branch": 2, "at": "q = (2/9, 2/9, 0)", "equivalent_wavevectors": 12, "frequency_cm-1": 51, "speed_km_per_s": 4.0, "lifetime_ps": 81, "percent_of_heat": 4.6}, {"branch": 3, "at": "q = (2/9, 0, 0)", "equivalent_wavevectors": 6, "frequency_cm-1": 60, "speed_km_per_s": 6.8, "lifetime_ps": 44, "percent_of_heat": 4.4}, {"branch": 3, "at": "q = (2/9, 2/9, 0)", "equivalent_wavevectors": 12, "frequency_cm-1": 89, "speed_km_per_s": 6.7, "lifetime_ps": 27, "percent_of_heat": 4.2}, {"branch": 2, "at": "q = (1/9, 1/9, 1/9)", "equivalent_wavevectors": 8, "frequency_cm-1": 26, "speed_km_per_s": 3.4, "lifetime_ps": 120, "percent_of_heat": 4.1}, {"branch": 1, "at": "q = (1/9, 1/9, 1/9)", "equivalent_wavevectors": 8, "frequency_cm-1": 26, "speed_km_per_s": 3.4, "lifetime_ps": 120, "percent_of_heat": 4.1}, {"branch": 2, "at": "q = (1/3, 1/9, 1/9)", "equivalent_wavevectors": 24, "frequency_cm-1": 55, "speed_km_per_s": 3.5, "lifetime_ps": 50, "percent_of_heat": 4.1}], "heat_capacity_weighted_anharmonic_linewidth_percent_of_frequency": 1.8, "cubic_forces_at_classical_thermal_displacements_percent_of_harmonic": 17, "four_phonon_percent_of_heat_carrying_phonons_scattering": 4, "tunnelling_percent_of_conductivity": 3}, "ground_state": {"method": "r²SCAN+U", "program": "dft", "energy_above_hull_meV_per_atom": 0, "magnetic_order": "ferrimagnetic"}, "notes_on_the_results": {"notes": ["The conductivity would be 5% higher without four-phonon scattering, and unchanged in the relaxation-time approximation.", "Our own correction for the longest sound waves, which phono3py's mesh samples poorly, gives 17% of the conductivity.", "The grains' walls are taken to scatter every phonon. The conductivity in grains includes 0.44 W/(m K) of tunnelling, which was calculated again with the walls' scattering added to the modes' widths.", "By the fitted force constants, the lowest optical mode at Γ is 128 cm⁻¹, with 91% of its kinetic energy on Fe; and the lowest mode of the waves that double the cell, at L, is 90 cm⁻¹, moving the atoms mostly across the wavevector, with 57% of its kinetic energy on Fe, 23% on O (12% on O1 and 11% on O2) and 10% on Mn. A mode can be low because its atoms are heavy, so these shares needn't show which atom is held most loosely.", "A separate calculation of its harmonic spectrum, by frozen waves, found no imaginary mode at its own wavevectors."]}, "run_times": {"this_property": ["Drawing of randomly displaced supercells: 1 s on 4 vCPUs (AMD EPYC).", "r²SCAN+U single point, 60 runs (spin-polarised): from 13 s (42 atoms, 12 k-points) to 51 s (70 atoms, 16 k-points) on 16 vCPUs, summing to 26 min.", "PBEsol+U single point, 2 runs (14 atoms, spin-polarised): 7 s (4×4×4 k-mesh) and 13 s (6×6×6 k-mesh) on 4 vCPUs.", "PBEsol+U relaxation (14 atoms, 4×4×4 k-mesh, spin-polarised, 5 steps): 19 s on 4 vCPUs (AMD EPYC 7R43).", "PBEsol+U single point with band energies, 2 runs (14 atoms, 6×6×6 k-mesh, spin-polarised): 19 s (bands at 8 k-points) and 30 s (bands at 33 k-points) on 4 vCPUs (Intel Xeon).", "PBEsol+U DFPT permittivity and Born charges with their ground state (14 atoms, 5×5×5 k-mesh, further k-points of its own for the field's response, spin-polarised): 16 s on 16 vCPUs (AMD EPYC).", "phono3py and FourPhonon, phonon Boltzmann transport with three-phonon scattering and randomly sampled four-phonon processes, after a fit of force constants to given forces (14 atoms, 729 three-phonon q-points): 84 s on 16 vCPUs (AMD EPYC).", "Together these used 7.4 vCPU-hours."]}}